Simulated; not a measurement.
{"material": "amorphous LaTaO₄ on monolayer MoSe₂", "family": "amorphous insulators on monolayer channels", "design": {"channel": "MoSe2", "host": "La", "guest": "Ta", "share": 0.5, "nitrogen": 0}, "what": "one cell of amorphous LaTaO₄", "formula": "La16Ta16O64", "method": "Quenched from the melt with the learned potential PET-MAD, which also gave the vibrations, and relaxed with its cell in r²SCAN (our DFT code). The gap with vibrations is from one snapshot, so its difference from the gap at rest is noisy. A gap is at Γ. It passes over one filled level for every 20 anions, and up to as many empty ones that are spread over fewer than ten atoms. The optical permittivity is from r²SCAN in VASP.", "check_against_measurements": {"summary": "This method failed its check, against 20 barriers for holes by photoemission on MoS₂ and WS₂ of one or more layers. A change of insulator was 1.31 eV off (root mean square), where 0.5 was allowed and predicting no change gives 1.28. The values were 1.0 eV off, and the worst, one each of TiO₂ and ZnO, 2.5 eV. Three changes of channel on silica were 0.95 eV off, against 0.57. Six conduction edges by internal photoemission were from 0.4 eV too low to 1.4 eV too high. These figures are from before hydrogen was tethered to the anions in the melt. The channel's gap, which the barrier for electrons subtracts, is unchecked, as are the density, the permittivity and the bonds.", "properties": {}}, "caveats": ["By our own rule, a cell is partly crystallised if its cations' strongest Bragg peak is over half a perfect crystal's. Glassy ones have 0.15 to 0.4 of it, and some lie between.", "The hybrid's gaps of these glasses can miss those of real films by about 2 eV either way. Silica's is 9.9 eV against a measured 8.9 (Afanas'ev and Stesmans, 2000)."], "quench_ps": 14.4, "partly_crystallised": false, "density_g_cm3": 6.857, "optical_permittivity_zz": 4.065, "gap_ev": {"r2scan": 4.14, "hse06": 5.193, "dielectric_dependent_pbe0": 5.92, "dielectric_dependent_pbe0_with_vibrations": 5.886}, "cations": {"La": {"anions_around": 7.312, "median_bond_angstrom": 2.513}, "Ta": {"anions_around": 5.625, "median_bond_angstrom": 1.942}}, "largest_force_left_ev_angstrom": 0.02, "structure_from_learned_potential": {"lattice_angstrom": [[11.404, 0.0, 0.0], [0.0, 11.404, 0.0], [0.0, 0.0, 11.404]], "sites_fractional": [["O", 0.9034, 0.5077, 0.5759], ["La", 0.2046, 0.1452, 0.5046], ["O", 0.5169, 0.8379, 0.3427], ["O", 0.8944, 0.0912, 0.2004], ["Ta", 0.3888, 0.2853, 0.892], ["O", 0.4807, 0.5096, 0.4631], ["O", 0.8086, 0.7558, 0.6491], ["Ta", 0.8783, 0.6739, 0.8814], ["O", 0.1647, 0.4878, 0.7067], ["O", 0.3958, 0.9427, 0.1475], ["O", 0.0902, 0.6346, 0.4923], ["O", 0.9818, 0.5222, 0.3122], ["O", 0.2547, 0.9355, 0.5004], ["O", 0.7211, 0.7172, 0.9057], ["La", 0.727, 0.8561, 0.4548], ["La", 0.8758, 0.3799, 0.9881], ["O", 0.991, 0.6509, 0.7545], ["O", 0.7895, 0.5123, 0.8105], ["Ta", 0.1883, 0.7866, 0.5012], ["O", 0.4411, 0.5281, 0.6945], ["O", 0.3141, 0.3527, 0.5393], ["O", 0.8724, 0.2797, 0.3474], ["Ta", 0.7792, 0.3741, 0.7082], ["Ta", 0.8551, 0.1563, 0.4695], ["La", 0.2978, 0.6325, 0.8143], ["O", 0.7095, 0.1264, 0.395], ["O", 0.1151, 0.6449, 0.1704], ["O", 0.5075, 0.3293, 0.2092], ["O", 0.6297, 0.0142, 0.047], ["O", 0.5727, 0.5161, 0.042], ["O", 0.3742, 0.1375, 0.3951], ["O", 0.8944, 0.7579, 0.1898], ["Ta", 0.4587, 0.3948, 0.5967], ["La", 0.1452, 0.4433, 0.1397], ["O", 0.5267, 0.2391, 0.9714], ["Ta", 0.2322, 0.0651, 0.8217], ["O", 0.4494, 0.296, 0.7403], ["O", 0.3193, 0.7296, 0.9916], ["Ta", 0.6569, 0.1205, 0.9056], ["Ta", 0.9459, 0.6703, 0.5919], ["O", 0.2241, 0.2562, 0.8299], ["O", 0.2793, 0.7371, 0.6286], ["O", 0.07, 0.0613, 0.8136], ["O", 0.0902, 0.2805, 0.6218], ["Ta", 0.5619, 0.9183, 0.2071], ["O", 0.7233, 0.9109, 0.2518], ["O", 0.55, 0.2705, 0.5087], ["O", 0.0016, 0.2981, 0.1297], ["Ta", 0.0023, 0.689, 0.2882], ["La", 0.1241, 0.435, 0.49], ["Ta", 0.5343, 0.1274, 0.4323], ["O", 0.3117, 0.3189, 0.0724], ["O", 0.5567, 0.0003, 0.5286], ["Ta", 0.1003, 0.3589, 0.7773], ["O", 0.5595, 0.7377, 0.5503], ["La", 0.4567, 0.8852, 0.9471], ["Ta", 0.0256, 0.1854, 0.2508], ["O", 0.7922, 0.03, 0.871], ["La", 0.9242, 0.947, 0.7368], ["O", 0.5446, 0.0884, 0.2612], ["La", 0.349, 0.1448, 0.1767], ["La", 0.7064, 0.6347, 0.1245], ["O", 0.5625, 0.7865, 0.1063], ["O", 0.7015, 0.2636, 0.7959], ["Ta", 0.4451, 0.4363, 0.103], ["La", 0.7933, 0.4769, 0.3885], ["O", 0.2788, 0.9095, 0.8227], ["La", 0.6185, 0.6339, 0.7348], ["La", 0.8418, 0.9468, 0.0766], ["La", 0.703, 0.2363, 0.2016], ["O", 0.934, 0.8259, 0.9138], ["O", 0.6341, 0.6357, 0.3306], ["O", 0.0831, 0.424, 0.9355], ["O", 0.8386, 0.0092, 0.5524], ["La", 0.4141, 0.9032, 0.6471], ["O", 0.8753, 0.7033, 0.4276], ["O", 0.4717, 0.7585, 0.788], ["Ta", 0.4947, 0.6647, 0.419], ["O", 0.8986, 0.5889, 0.0159], ["O", 0.0441, 0.8252, 0.5896], ["O", 0.1486, 0.0933, 0.2011], ["O", 0.5482, 0.0346, 0.8168], ["La", 0.2885, 0.7524, 0.1836], ["O", 0.3335, 0.1104, 0.9497], ["O", 0.3032, 0.0896, 0.6772], ["O", 0.1163, 0.8046, 0.3367], ["O", 0.7631, 0.2126, 0.0182], ["O", 0.3874, 0.448, 0.9222], ["O", 0.1393, 0.3022, 0.3257], ["O", 0.8304, 0.2705, 0.5809], ["O", 0.9322, 0.3333, 0.7866], ["O", 0.3306, 0.7042, 0.3969], ["O", 0.6559, 0.4475, 0.6222], ["O", 0.3498, 0.54, 0.1839], ["O", 0.7619, 0.439, 0.1914], ["O", 0.0115, 0.1153, 0.4196]]}, "structure_after_r2scan": {"lattice_angstrom": [[11.38, 0.008, 0.101], [0.008, 11.279, 0.031], [0.101, 0.031, 11.587]], "sites_fractional": [["O", 0.9004, 0.5104, 0.5817], ["La", 0.2069, 0.144, 0.5047], ["O", 0.5135, 0.8447, 0.3455], ["O", 0.8971, 0.0881, 0.2085], ["Ta", 0.3911, 0.2837, 0.8862], ["O", 0.4926, 0.5125, 0.4644], ["O", 0.7985, 0.7598, 0.6336], ["Ta", 0.8759, 0.6711, 0.8905], ["O", 0.1614, 0.4951, 0.707], ["O", 0.3922, 0.9458, 0.1477], ["O", 0.0901, 0.6343, 0.4962], ["O", 0.9823, 0.523, 0.3164], ["O", 0.2586, 0.9365, 0.4967], ["O", 0.7209, 0.7205, 0.9055], ["La", 0.7266, 0.8623, 0.4517], ["La", 0.8746, 0.369, 0.979], ["O", 0.9768, 0.6706, 0.7527], ["O", 0.792, 0.514, 0.8107], ["Ta", 0.1906, 0.7869, 0.4988], ["O", 0.44, 0.5298, 0.6911], ["O", 0.3191, 0.3551, 0.5384], ["O", 0.8682, 0.2808, 0.3528], ["Ta", 0.7814, 0.3751, 0.7099], ["Ta", 0.8553, 0.1544, 0.4736], ["La", 0.2975, 0.6367, 0.8119], ["O", 0.7153, 0.1102, 0.3967], ["O", 0.1177, 0.643, 0.1693], ["O", 0.5031, 0.322, 0.2], ["O", 0.623, 0.0059, 0.0438], ["O", 0.5811, 0.5101, 0.0408], ["O", 0.3752, 0.141, 0.3928], ["O", 0.8967, 0.7557, 0.1881], ["Ta", 0.4636, 0.397, 0.5952], ["La", 0.1421, 0.4421, 0.1346], ["O", 0.5268, 0.2373, 0.9669], ["Ta", 0.2292, 0.0639, 0.8217], ["O", 0.4546, 0.2941, 0.7359], ["O", 0.3156, 0.7292, 0.9905], ["Ta", 0.6562, 0.1169, 0.9077], ["Ta", 0.9426, 0.6755, 0.5878], ["O", 0.2271, 0.2571, 0.8243], ["O", 0.279, 0.7389, 0.6267], ["O", 0.0667, 0.0575, 0.8156], ["O", 0.0945, 0.2831, 0.6201], ["Ta", 0.5586, 0.9159, 0.2044], ["O", 0.7203, 0.9, 0.2399], ["O", 0.5564, 0.2738, 0.498], ["O", 0.9916, 0.3004, 0.133], ["Ta", 0.0031, 0.6893, 0.2862], ["La", 0.1274, 0.4368, 0.487], ["Ta", 0.5351, 0.1274, 0.4287], ["O", 0.3103, 0.3189, 0.0641], ["O", 0.5531, 0.0047, 0.5314], ["Ta", 0.1029, 0.3605, 0.7736], ["O", 0.5554, 0.7445, 0.5528], ["La", 0.4532, 0.885, 0.9486], ["Ta", 0.0257, 0.1878, 0.2527], ["O", 0.7927, 0.0263, 0.8714], ["La", 0.9231, 0.937, 0.7404], ["O", 0.5486, 0.0878, 0.2612], ["La", 0.3508, 0.1484, 0.1771], ["La", 0.7038, 0.6344, 0.1335], ["O", 0.5456, 0.7764, 0.1138], ["O", 0.7095, 0.2649, 0.8068], ["Ta", 0.447, 0.4328, 0.0945], ["La", 0.7898, 0.4791, 0.3974], ["O", 0.2782, 0.907, 0.8225], ["La", 0.6213, 0.6381, 0.7327], ["La", 0.8434, 0.9523, 0.0757], ["La", 0.7087, 0.238, 0.2096], ["O", 0.9346, 0.8217, 0.9291], ["O", 0.6418, 0.6483, 0.3385], ["O", 0.0823, 0.4199, 0.9321], ["O", 0.8438, 0.0091, 0.5606], ["La", 0.4132, 0.9047, 0.6482], ["O", 0.8801, 0.709, 0.4261], ["O", 0.4727, 0.7586, 0.7897], ["Ta", 0.4968, 0.6714, 0.4223], ["O", 0.8914, 0.5767, 0.0203], ["O", 0.0445, 0.8293, 0.5849], ["O", 0.1487, 0.0986, 0.1972], ["O", 0.5501, 0.0336, 0.8181], ["La", 0.2933, 0.7478, 0.1826], ["O", 0.3327, 0.1091, 0.9448], ["O", 0.2982, 0.0876, 0.6766], ["O", 0.119, 0.802, 0.3368], ["O", 0.7641, 0.1997, 0.0274], ["O", 0.3941, 0.4483, 0.9166], ["O", 0.1399, 0.3075, 0.3203], ["O", 0.8264, 0.2697, 0.5833], ["O", 0.9355, 0.3324, 0.7827], ["O", 0.3304, 0.7006, 0.3982], ["O", 0.6549, 0.4459, 0.6284], ["O", 0.3529, 0.5367, 0.1783], ["O", 0.7497, 0.4431, 0.21], ["O", 0.0135, 0.1194, 0.4204]]}, "run_times": ["r²SCAN and HSE06 on the channel in our DFT code, 2 runs (3 to 12 atoms): 10 to 58 s each on 16 vCPUs (AMD EPYC).", "melt, quench and vibrations of the glass with PET-MAD, 6 runs (96 atoms): 707 to 2,110 s each on 4 vCPUs (AMD EPYC, Intel Xeon).", "r²SCAN relaxation of the glass in our DFT code, 6 runs (96 atoms): 249 to 568 s each on 16 vCPUs (AMD EPYC).", "levels of the glass in our DFT code, once with HSE06 and twice with dielectric-dependent PBE0, 6 runs (96 atoms): 239 to 573 s each on 16 vCPUs (AMD EPYC, Intel Xeon).", "melt and quench of the film with PET-MAD, 16 runs (126 atoms): 955 to 2,095 s each on 4 vCPUs (AMD EPYC, Intel Xeon).", "relaxation of the sheet on the film with PET-MAD and D3, 16 runs (162 atoms): 455 to 770 s each on 4 vCPUs (AMD EPYC).", "r²SCAN+rVV10 relaxation of the stack in our DFT code, 15 runs (162 atoms): 79 to 463 s each on 16 vCPUs (AMD EPYC, Intel Xeon).", "r²SCAN+rVV10 relaxation of the stack in our DFT code, with no result as it stopped with an error, 2 runs: 568 to 605 s each on 16 vCPUs (AMD EPYC)."]}